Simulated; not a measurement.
{"formula": "FrMn2F6", "space_group": "Imma", "property": "magnetic ground state among collinear orders", "method": {"name": "r²SCAN+U (U = 1.7 eV on Mn)", "program": "dft", "known_error": "On oxides and halides with a U in our tests, it told rightly whether a magnet has a net moment or is an antiferromagnet in 158 of 184, missed measured ordered moments by 0.3 μB on average, and gave an order to 10 of 11 that really have none."}, "notes": ["The moments are spins alone, and a site's is that within a sphere whose radius is about 0.4 of its atom's shortest bond.", "A label such as Mn2 counts that element's sites, in the structure's order.", "The values with spin–orbit coupling rest on a further run, with no atom moved and the spins started along c. All the others leave it out.", "Nearly all the compounds of Fr from which the hull is built are copies of like elements' compounds, so a missing competing phase is likelier than usual.", "In our tests on five chlorides and bromides, the gap in r²SCAN with a U was up to 1.5 eV too narrow. We have tested no fluoride, whose gap may be several eV too narrow.", "With a U, an order of the d orbitals can distort a crystal far more than it really does."], "caution": "Some of these results are doubtful; see the notes after them.", "structure": {"cell": {"a": 7.437, "b": 7.733, "c": 10.482}, "sites": [["Fr", "4e", 0, 0.25, 0.6268], ["Mn", "4a", 0, 0, 0], ["Mn", "4c", 0.25, 0.25, 0.25], ["F", "4e", 0, 0.25, 0.326], ["F", "4e", 0, 0.25, 0.9255], ["F", "16j", 0.1823, 0.0565, 0.1208]], "relaxed_in": "r²SCAN+U (U = 1.7 eV on Mn)", "starting_structure": "a guess, made by putting other elements into another crystal's structure, with its cell estimated from like compounds, by learned potentials and a fit to DFT's volumes"}, "values": {"magnetic_order": "ferromagnetic", "kind_of_order_is_decided_in_this_method": true, "net_moment_μB_per_formula_unit": 9.0, "magnetisation_T": 0.7, "site_moments_μB": {"Mn2": 4.07, "Mn1": 3.53, "F2": 0.1, "F1": 0.04}, "with_spin_orbit": {"sizes_of_spin_moments_μB": {"Mn": {"from": 3.53, "to": 4.07}}, "net_spin_moment_μB_per_formula_unit": 9.0}, "without_it_on_the_same_k_points": {"sizes_of_spin_moments_μB": {"Mn": {"from": 3.53, "to": 4.07}}, "net_spin_moment_μB_per_formula_unit": 9.0}, "list_of_orders_from_another_structure_or_filling": [{"order": "parallel spins", "energy_meV_per_magnetic_atom": 0}, {"order": "spins opposed in 1/4 of the Mn–Mn pairs at 3.76 Å and half at 6.51 Å", "energy_meV_per_magnetic_atom": 49}, {"order": "spins opposed in 1/3 of the Mn–Mn pairs at 3.76 Å and 2/3 at 6.51 Å", "energy_meV_per_magnetic_atom": 66}, {"order": "spins opposed in 2/3 of the Mn–Mn pairs at 3.76 Å and 2/3 at 6.51 Å", "energy_meV_per_magnetic_atom": 89}]}, "ground_state": {"method": "r²SCAN+U", "program": "dft", "energy_above_hull_meV_per_atom": 0}, "notes_on_the_results": {"notes": ["By their coarse meshes of k-points, the list's energies can be several meV off.", "The runs in the list of orders had another structure, spin state or filling of the orbitals than the ground state, so their energies don't measure the coupling of its spins.", "The pairs that F bridges at over 140° are Mn–F–Mn at 3.75 Å (140°).", "This is the lowest state found from five collinear starts. The list's distances and energies, per Mn, are from rougher runs with fewer k-points, on the structure to which parallel spins first relaxed. With the two compared states relaxed and with the full k-points, the best other state lies 9.0 meV per Mn higher. The list leaves out further states. In the list, the states at 0, +49 and +66 are metals.", "Parallel spins end 17.5 meV per Mn lower from a later start than from their first one, which may come from another structure, other moments or another filling of the orbitals.", "The electrons with a U may settle in several states, and this is the lowest that a search found in this cell. The orbitals with a U have less symmetry than the starting structure, and the atoms were free to follow.", "The search for its ground state included starts in which octahedra of Mn had been given a Jahn–Teller distortion, and the lowest state came from those. Other distortions weren't searched for, so the crystal may be unstable against one.", "Only some of the orders were run again on the ground state's own structure, so another may lie closer.", "Its competing phases had fewer starts in their searches, so one with Mn may have a lower state too, which would raise the energy above the hull."]}}